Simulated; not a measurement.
{"formula": "KAsSe2", "space_group": "Cc", "property": "relaxed structure and ground state", "method": {"name": "vdW-DF3-opt2", "program": "VASP 6.6.1", "in_general": "The crystal is relaxed with density functional theory in VASP, a plane-wave PAW code, using vdW-DF3-opt2, a nonlocal van der Waals functional, with spin. DFT starts from a learned potential's guess (PET-MAD or PET-OMat) where that lies near the starting structure, and from the starting structure too where the guess goes far. A few collinear magnetic orders are tried wherever a moment survives, and the relaxation keeps the starting symmetry unless such an order lowers it. All this is at 0 K, for perfectly ordered crystals, without zero-point energy, spin–orbit coupling or a Hubbard U. VASP gives the energies, forces and stresses, and our own optimiser moves the atoms and the cell, with the stress corrected for the finite cutoff.", "caveats": ["It is sometimes given in P1, a subgroup of this structure's Cc."]}, "values": {"volume_Å3_per_atom": 30.02, "density_g_per_cm3": 3.76, "formation_energy_eV_per_atom": -0.603, "band_gap_eV": 1.34, "least_direct_gap_eV": 1.43, "magnetic_order": "none"}, "structure": {"cell": {"a": 7.725, "b": 10.361, "c": 12.686, "beta": 108.9}, "sites": [["K", "4a", 0, 0.0261, 0], ["K", "4a", 0.0647, 0.2808, 0.77], ["As", "4a", 0.0145, 0.4304, 0.4483], ["As", "4a", 0.0664, 0.3375, 0.1784], ["Se", "4a", 0.3055, 0.4881, 0.2092], ["Se", "4a", 0.3536, 0.2258, 0.0105], ["Se", "4a", 0.338, 0.0501, 0.7451], ["Se", "4a", 0.3709, 0.1346, 0.4792]], "relaxed_in": "vdW-DF3-opt2", "starting_structure": "a calculated one from the Materials Project", "before_relaxation": {"space_group": "Cc", "cell": {"a": 7.836, "b": 10.796, "c": 12.763, "beta": 107.81}, "sites": [["K", "4a", 0, 0.014, 0], ["K", "4a", 0.0596, 0.2744, 0.7615], ["As", "4a", 0.0119, 0.4261, 0.4442], ["As", "4a", 0.0746, 0.3511, 0.1783], ["Se", "4a", 0.3071, 0.4932, 0.2112], ["Se", "4a", 0.3431, 0.2189, 0.0012], ["Se", "4a", 0.3488, 0.0459, 0.7471], ["Se", "4a", 0.3921, 0.1241, 0.4842]]}}, "measured": ["Measured at an unlisted temperature: a = 7.750 Å, b = 10.576 Å, c = 12.627 Å and β = 107.87° (Sheldrick and Häusler, Zeitschrift für anorganische und allgemeine Chemie 561, 139, 1988; COD 1540955). The relaxed volume is 2.5% smaller. In the measured cell, the relaxed fractional coordinates put every atom within 0.13 Å of its measured place."], "notes_on_the_results": {"notes": ["Relaxed KAsSe₂: space group Cc, 16 atoms in the primitive cell, 30.02 Å³ per atom, 3.76 g/cm³", "Neighbours: K1 has 7 Se at 3.33 to 3.64 Å and 2 As at 3.62 and 3.88 Å [1 more As at 4.26 Å]. K2 has 7 Se at 3.17 to 3.55 Å and 2 As at 3.84 and 3.85 Å [2 more As at 4.11 to 4.12 Å]. As1 has 3 Se (1 at 2.33, 1 at 2.48 and 1 at 2.50 Å) and 1 K at 3.62 Å. As2 has 3 Se (1 at 2.35, 1 at 2.48 and 1 at 2.51 Å) and 2 K at 3.84 and 3.88 Å. Se1 and Se2 have 1 As at 2.33 to 2.35 Å and 4 K at 3.17 to 3.51 Å. Se3 and Se4 have 2 As at 2.48 to 2.51 Å (96° apart) and 3 K at 3.25 to 3.64 Å.", "Formation energy: −0.603 eV per atom, from bcc K (space group Im-3m), grey As (space group R-3m) and trigonal Se (space group P3_121).", "Magnetism: no moments survive from a start with parallel spins.", "Band gap (vdW-DF3-opt2): 1.34 eV, indirect, from a point near k = (0, 0.29, 0) to a point near k = (0.05, 1, −0.23). The least direct gap is 1.43 eV, at a point near k = (0.05, 1, −0.23). Here k is in the reciprocal axes of the conventional cell."]}, "run_times": {"this_calculation": ["The learned potential PET-MAD, first guess at the structure, which DFT may not use (16 atoms): 12 s on 4 vCPUs (Intel Xeon).", "VASP, vdW-DF3-opt2 single point, 2 runs (16 atoms): 53 s (12 k-points, spin-polarised, light settings) and 76 s (45 k-points) on 32 vCPUs (AMD EPYC).", "The learned potential PET-OMat, finite-difference Hessian to precondition DFT's relaxation (16 atoms): 11 s on 4 vCPUs (AMD EPYC).", "VASP, vdW-DF3-opt2 relaxation (16 atoms, 12 k-points, 5 steps): 2.9 min on 32 vCPUs (AMD EPYC).", "VASP, vdW-DF3-opt2 single point with band energies (16 atoms, 24 k-points, bands at 133 k-points): 4.5 min on 32 vCPUs (AMD EPYC).", "Together these used 5.1 vCPU-hours."]}}